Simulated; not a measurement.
{"formula": "Cs2PdClF3", "space_group": "Amm2", "property": "refractive index and optical absorption", "method": {"name": "r²SCAN by independent particles, moved to HSE06's gap, without excitons, local fields, phonons or spin–orbit coupling", "program": "dft", "known_error": "In our tests on 54 crystals with direct gaps over 1.2 eV, it missed the refractive index measured below the gap by 3% on average, while Abbe numbers were about a quarter too high, and absorption near the edge was often only half the measured."}, "notes": ["If this gap lies between the filled and the empty d levels of Pd, excitations within that shell can absorb light far below it.", "The onsets share the error of HSE06's gap. We have no test on such crystals, and in our tests on nine compounds of Pd, Pt or Ir without moments, none an oxide, fluoride or chloride, HSE06 missed the measured gap by 0.3 eV on average, either way.", "Coordinates of k are in the reciprocal axes of the conventional cell.", "The remaining notes are on the crystal's structure and ground state.", "In our tests on compounds of Rh, Ir, Pd, Pt or Au with oxygen or a halogen, the gap in r²SCAN was typically 30 to 50% narrower than HSE06's, which may itself be too wide."], "caution": "Some of these results are doubtful; see the notes after them.", "values": {"refractive_index_at_long_wavelengths": 1.6, "electronic_permittivity": 2.55, "refractive_index_at_589_nm": 1.62, "refractive_index_at_589_nm_by_polarisation": {"along a": 1.56, "along b": 1.61, "along c": 1.68}, "birefringence_at_long_wavelengths": 0.102, "birefringence_at_589_nm": 0.113, "abbe_number": 43, "onset_of_direct_absorption_at_1_per_μm_eV": 4.32, "onset_above_band_gap_eV": 0.42, "onset_of_direct_absorption_at_10_per_μm_eV": 5.84, "direct_absorption_at_589_nm_per_μm": 0, "efficiency_of_an_ideal_solar_cell_0.5_μm_thick_by_direct_absorption_percent": 0.0}, "structure": {"cell": {"a": 4.106, "b": 10.323, "c": 8.639}, "sites": [["Cs", "4d", 0, 0.2178, 0], ["Pd", "2b", 0.5, 0, 0.2733], ["Cl", "2b", 0.5, 0, 0.5377], ["F", "2b", 0.5, 0, 0.0415], ["F", "4e", 0.5, 0.1912, 0.2667]], "relaxed_in": "r²SCAN", "starting_structure": "a calculated one from the Open Quantum Materials Database"}, "ground_state": {"method": "r²SCAN", "program": "dft", "energy_above_hull_meV_per_atom": 0, "magnetic_order": "none"}, "notes_on_the_results": {"notes": ["Every transition is moved up by 1.68 eV, which makes the least direct gap 3.90 eV, as in HSE06. That is also its band gap.", "The transition across r²SCAN's least direct gap, at the zone-boundary point k = (0.5, 1, 0), is forbidden or nearly so: its Kane energy 2|p|²/m is under 0.01 eV. No transition at that point up to 3.0 eV higher has a mean Kane energy of 1 eV.", "Direct absorption that is under 1 per μm, but can still matter in a thick piece, begins at the least direct gap of 3.90 eV.", "Some polarisation reaches 1 per μm at 4.27 eV, but from 4.48 to 5.74 eV none does, and only at 6.54 eV do they all. By axis, it is first reached at 6.54 eV along a, 4.30 eV along b and 4.27 eV along c. In between, the strongest absorption falls back to 0.00 per μm, at 5.14 eV.", "Up to 11 eV, the mean ε₂, smoothed by 0.1 eV, has peaks of 0.27 at 5.9 eV, 3.7 at 6.6 eV, 2.8 at 7.4 eV and 3.9 at 7.8 eV.", "Spin–orbit coupling, which is left out, narrows the band gap by 0.07 eV, and may move the onsets by as much.", "A weaker band lies below the main absorption, and the onset at 1 per μm may be either's."]}, "run_times": {"this_property": ["HSE06 single point with band energies (7 atoms, 54 k-points, bands at 4 k-points): 16 s on 16 vCPUs (AMD EPYC).", "r²SCAN single point with independent-particle optics (7 atoms, 120 k-points, 60-point k-mesh for the optics, 71 bands, k·p interpolation between the k-points): 24 s on 4 vCPUs (AMD EPYC).", "r²SCAN single point with independent-particle optics (7 atoms, 120 k-points, 1 k-point for the optics, 19 empty bands): 28 s on 4 vCPUs (Intel Xeon).", "Together these used 7.7 vCPU-minutes."]}}